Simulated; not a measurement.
{"formula": "Rb2In4O7", "space_group": "P-31m", "property": "Bader charges", "method": {"name": "r²SCAN, with Bader's analysis of the density", "program": "our DFT code", "known_error": "In our tests on over 100 crystals, our DFT code's and VASP's mean charges of an element differed by 0.01 e in the median, and by about 0.3 e at most, in perchlorates, where our DFT code's match a calculation with all the electrons."}, "notes": ["Sites are numbered by element in the order of the structure's list, and are given only where an element's atoms differ by 0.05 e or more.", "A Bader charge is not an oxidation state: in a salt it's usually smaller, and in an alloy it also counts how the atoms share the space.", "Our own script averages the atoms' charges, and gives any maximum of the density on a bond between two like atoms of a non-metal or metalloid to those atoms.", "The remaining notes are on the crystal's structure and ground state.", "The gap of an oxide of Zn, Cd, In or tetravalent Sn in r²SCAN is often half the real one."], "values": {"mean_charges_e": {"Rb": 0.85, "In": 1.88, "O": -1.32}, "charges_of_unlike_sites_e": {"In1": 1.95, "In2": 1.81, "O1": -1.38, "O2": -1.3}, "mean_basin_volumes_Å3": {"Rb": 23.1, "In": 13.0, "O": 15.0}}, "structure": {"cell": {"a": 5.65, "c": 7.364}, "sites": [["Rb", "2c", "1/3", "2/3", 0], ["In", "2d", "1/3", "2/3", 0.5], ["In", "2e", 0, 0, 0.2758], ["O", "1a", 0, 0, 0], ["O", "6k", 0.358, 0, 0.3348]], "relaxed_in": "r²SCAN", "starting_structure": "a calculated one from the Materials Project"}, "ground_state": {"method": "r²SCAN", "program": "our DFT code", "energy_above_hull_meV_per_atom": 13, "magnetic_order": "none"}, "run_times": {"this_property": ["Our DFT code, r²SCAN single point with Bader charges (13 atoms, 245 k-points): 26 s on 4 vCPUs (Intel Xeon)."]}}